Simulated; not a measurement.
{"formula": "PtP4F12", "space_group": "I-43m", "property": "refractive index and optical absorption", "method": {"name": "r²SCAN+rVV10 by independent particles, moved to HSE06's gap, without excitons, local fields, phonons or spin–orbit coupling", "program": "dft", "known_error": "In our tests on three crystals of molecules or rare-gas atoms the refractive index was 6 to 9% too high, partly because their relaxed cells are denser than the measured ones."}, "notes": ["If this gap lies between the filled and the empty d levels of Pt, excitations within that shell can absorb light far below it.", "The onsets rest on HSE06's gap, which is too narrow in such crystals, and leave out excitons, which lower a real edge and so take back much of that error, or reverse it. In our two tests, that gap lay 0.3 and 0.4 eV above the measured edge of absorption.", "The remaining notes are on the crystal's structure and ground state.", "In a crystal of molecules, the gap in r²SCAN+rVV10 was typically 35 to 45% narrower than by G₀W₀ in our tests."], "caution": "Some of these results are doubtful; see the notes after them.", "values": {"refractive_index_at_long_wavelengths": 1.61, "electronic_permittivity": 2.6, "refractive_index_at_589_nm": 1.64, "abbe_number": 37, "onset_of_direct_absorption_at_1_per_μm_eV": 6.4, "onset_above_band_gap_eV": 0.0, "onset_of_direct_absorption_at_10_per_μm_eV": 6.42, "direct_absorption_at_589_nm_per_μm": 0, "efficiency_of_an_ideal_solar_cell_0.5_μm_thick_by_direct_absorption_percent": 0.0}, "structure": {"cell": {"a": 8.026}, "sites": [["Pt", "2a", 0, 0, 0], ["P", "8c", 0.1598, 0.1598, 0.1598], ["F", "24g", 0.1457, 0.1457, 0.353]], "relaxed_in": "r²SCAN+rVV10", "starting_structure": "a calculated one from the Materials Project"}, "ground_state": {"method": "r²SCAN+rVV10", "program": "dft", "energy_above_hull_meV_per_atom": 18, "magnetic_order": "none"}, "notes_on_the_results": {"notes": ["Every transition is moved up by 0.87 eV, which makes the least direct gap 6.40 eV, as in HSE06. That is also its band gap.", "The transition across r²SCAN+rVV10's least direct gap, at N, is allowed: its Kane energy 2|p|²/m is 1.61 eV, as a mean over polarisations. Another strong transition lies only 0.10 eV higher, and isn't counted.", "Up to 13 eV, the mean ε₂, smoothed by 0.1 eV, has 6 peaks, of which the lowest in energy and the most prominent are 6.0 at 6.6 eV, 5.3 at 7.8 eV, 1.8 at 9.8 eV and 2.5 at 11.6 eV.", "Spin–orbit coupling, which is left out, narrows the least direct gap by 0.06 eV, and may move the onsets by as much."]}, "run_times": {"this_property": ["HSE06 single point with band energies (17 atoms, 3×3×3 k-mesh, bands at 4 k-points): 19 s on 16 vCPUs (AMD EPYC).", "r²SCAN+rVV10 single point with independent-particle optics (17 atoms, 4×4×4 k-mesh, 124 bands, k·p interpolation between the k-points): 24 s on 4 vCPUs (AMD EPYC).", "r²SCAN+rVV10 single point with independent-particle optics (17 atoms, 4×4×4 k-mesh, 1 k-point for the optics, 42 empty bands): 16 s on 4 vCPUs (AMD EPYC).", "Together these used 7.7 vCPU-minutes."]}}